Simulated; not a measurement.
{"formula": "TiNi12Zn3", "space_group": "P4/mmm", "property": "plasma frequency and Fermi velocity", "method": {"name": "r²SCAN", "program": "The DFT code and BoltzTraP2 26.3.1", "known_error": "In our tests on 28 metals, its plasma frequencies missed the measured ones by 13% in the median and were mostly too high, most of all in the magnets Fe and FeSn, at 1.7 and 2.6 times the measured."}, "notes": ["BoltzTraP2 interpolated the bands from 300 irreducible k-points. The sums over the Fermi surface are at 300 K, without spin–orbit coupling. The plasma frequency is Drude's, unscreened. All electrons are taken to have one mean free path λ, which isn't calculated. Correlations that make electrons heavier are left out.", "These are the figures of the magnetic order that is given, and can change much with that order.", "The remaining notes are on the crystal's structure and ground state.", "r²SCAN can give a metal moments that are too large, or that the real one lacks, and can choose the wrong order."], "caution": "The crystal's structure or ground state is in some doubt; see the notes after the results.", "structure": {"cell": {"a": 3.547, "c": 14.132}, "sites": [["Ti", "1a", 0, 0, 0], ["Ni", "1c", 0.5, 0.5, 0], ["Ni", "1d", 0.5, 0.5, 0.5], ["Ni", "2h", 0.5, 0.5, 0.2509], ["Ni", "4i", 0, 0.5, 0.1267], ["Ni", "4i", 0, 0.5, 0.3755], ["Zn", "1b", 0, 0, 0.5], ["Zn", "2g", 0, 0, 0.2522]], "relaxed_in": "r²SCAN", "starting_structure": "a calculated one from the Alexandria database"}, "values": {"plasma_frequency_eV": 3.54, "rms_fermi_velocity_1e5_m_per_s": 2.86, "resistivity_times_mean_free_path_1e-16_ohm_m2": 13.6, "lowest_plasma_frequency_eV": 2.45, "highest_plasma_frequency_eV": 3.97, "resistivity_times_mean_free_path_along_best_axis_1e-16_ohm_m2": 10.7, "resistivity_times_mean_free_path_along_worst_axis_1e-16_ohm_m2": 28.7, "spin_polarisation_of_current_percent": 12}, "ground_state": {"method": "r²SCAN", "program": "dft", "energy_above_hull_meV_per_atom": 11, "magnetic_order": "ferromagnetic", "kind_of_order_is_decided_in_this_method": false}, "notes_on_the_results": {"notes": ["The plasma frequency is 3.97 eV in the ab plane and 2.45 along c, with a root mean square of 3.54.", "The resistivity times λ is 10.7 × 10⁻¹⁶ Ω m² in the ab plane and 28.7 along c, with a harmonic mean of 13.6.", "The mean plasma frequency is 2.65 eV for the majority spin and 2.34 eV for the minority spin, which add in squares. In these sums the two spins have 0.11 and 0.54 states per eV and atom, with root-mean-square velocities of 5.17 and 2.08 × 10⁵ m/s. With one relaxation time, the current's spin polarisation is 12%, in favour of the majority spin.", "The remaining notes are on the crystal's structure and ground state.", "The magnetic order is undecided, since the lowest states are too close to rank with confidence."]}, "run_times": {"this_property": ["r²SCAN single point with band energies, 7 runs (16 atoms, 1,352 k-points, spin-polarised): from 43 s to 1.8 min (both of those: bands at 160 k-points) on 16 vCPUs, summing to 8.1 min.", "BoltzTraP2, band interpolation and Boltzmann transport, 3 runs (16 atoms): from 14 s (31 bands, 56 irreducible k-points) to 16 s (31 bands, 128 irreducible k-points) on 4 vCPUs (AMD EPYC), summing to 44 s.", "Together these used 2.2 vCPU-hours."]}}